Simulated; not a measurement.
{"formula": "Cs3Co(NO2)6", "space_group": "Fm-3", "property": "refractive index and optical absorption", "method": {"name": "r²SCAN+U by independent particles, moved to HSE06's gap, without excitons, local fields, phonons or spin–orbit coupling", "program": "dft"}, "notes": ["The onsets share the error of HSE06's gap. In our tests on eight compounds of Cr, Fe, Co or Ni without moments, HSE06's gap was always wider than the measured one, by 0.5 to 2.3 eV, about as much as it lay above plain r²SCAN's.", "The remaining notes are on the crystal's structure and ground state.", "In a compound of low-spin Fe, Co or Ni without moments, the gap in r²SCAN+U can be too wide as well as too narrow."], "caution": "Some of these results are doubtful; see the notes after them.", "values": {"refractive_index_at_long_wavelengths": 1.74, "electronic_permittivity": 3.03, "refractive_index_at_589_nm": 1.79, "abbe_number": 20, "onset_of_direct_absorption_at_1_per_μm_eV": 4.56, "onset_above_band_gap_eV": 0.03, "onset_of_direct_absorption_at_10_per_μm_eV": 4.6, "direct_absorption_at_589_nm_per_μm": 0, "efficiency_of_an_ideal_solar_cell_0.5_μm_thick_by_direct_absorption_percent": 0.0}, "structure": {"cell": {"a": 11.222}, "sites": [["Cs", "4a", 0, 0, 0], ["Cs", "8c", 0.25, 0.25, 0.25], ["Co", "4b", 0.5, 0.5, 0.5], ["N", "24e", 0.3262, 0, 0], ["O", "48h", 0, 0.0953, 0.2712]], "relaxed_in": "r²SCAN+U (U = 2.3 eV on Co)", "starting_structure": "a calculated one from the Materials Cloud three-dimensional crystals database, as copied in the data set Massive Atomic Diversity"}, "ground_state": {"method": "r²SCAN+U", "program": "dft", "energy_above_hull_meV_per_atom": 93, "magnetic_order": "none"}, "notes_on_the_results": {"notes": ["The shift to HSE06's gap, of 1.32 eV, is probably set by d or f levels. It would then be false for the other transitions, and this spectrum far from the real one.", "Every transition is moved up by 1.32 eV, which makes the least direct gap 4.53 eV, as in HSE06. That is also its band gap.", "The transition across r²SCAN+U's least direct gap, at X, is forbidden or nearly so: its Kane energy 2|p|²/m is under 0.01 eV. The first transition at that point whose mean Kane energy is 1 eV or more lies 0.09 eV higher. But absorption is strong just above that gap, so the transition across the least direct gap doesn't describe the edge.", "Up to 12 eV, the mean ε₂, smoothed by 0.1 eV, has 6 peaks, of which the lowest in energy and the most prominent are 7.7 at 4.8 eV, 2.2 at 6.0 eV, 9.2 at 6.6 eV and 2.3 at 10.9 eV.", "If this gap lies between the filled and the empty d levels of Co, HSE06 may overstate it, since in pyrite it sets such levels over 1 eV farther apart than GW does (Zhang and Jiang, 2021, Front. Chem. 9, 747972). The onsets would then be too high, and the index too low."], "on_the_method": {"known_error": "In our test on pyrite, in which so large a shift was set by d levels, this method put the edge of absorption over 1 eV too high."}}, "run_times": {"this_property": ["HSE06 single point with band energies (22 atoms, 16 k-points, bands at 2 k-points): 17 s on 16 vCPUs (AMD EPYC).", "r²SCAN+U single point with independent-particle optics (22 atoms, 5×5×5 k-mesh, 151 bands, k·p interpolation between the k-points): 56 s on 4 vCPUs (AMD EPYC).", "r²SCAN+U single point with independent-particle optics (22 atoms, 5×5×5 k-mesh, 1 k-point for the optics, 42 empty bands): 26 s on 4 vCPUs (AMD EPYC).", "Together these used 10 vCPU-minutes."]}}